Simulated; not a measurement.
{"material": "amorphous Ta₂O₅", "defect": "interstitial F", "method": "These results are calculated by density functional theory, in the hybrid HSE06 unless a key names another functional. The film is modelled by 6 periodic cells, with no surface, which were chosen from 8 for a low energy and a wide gap. First the learned potential PET-MAD-S 1.6 quenched them from the melt at about 70 K/ps, with springs to keep hot anions from pairing. r²SCAN then aged each by keeping whichever of over 100 local disturbances lowered it, and r²SCAN+rVV10 relaxed it to zero stress. Plain r²SCAN then relaxed its atoms once more. Each site is a random hollow of a cell. The film only relaxes about the defect, and isn't melted or annealed with it, so an impurity that was there during growth may be bonded otherwise. The search can move the defect by a bond or more, and to another place at each charge. Our plane-wave PAW DFT code relaxed each charge at fixed volume and spin, first in r²SCAN (500 eV) from distorted starts and from the neighbouring charges' structures, and then in HSE06 (450 eV) from the best of those, at Γ. Spin–orbit coupling and zero-point motion are left out. Charged cells have Kumagai and Oba's correction, and vertical levels that of Gake et al., both in our own code, with the film's dielectric constants from perturbation theory in r²SCAN, at Γ in one to three of its cells.", "known_error": "In our tests, mostly on vacancies, H and main-group guests in oxides and nitrides, a site's thermodynamic level in HSE06 moved by 0.05 eV in VASP at the same structures (root mean square), by 0.2 in a cell four times as large, and by 0.2 with 60% more starts, which moved a mean of six sites by 0.1. Most hardly moved, and a few by 1 eV or more. Those starts moved HSE06's vertical levels by 0.4 eV, and formation energies in both HSE06 and r²SCAN by 0.2, apart from two sites in Si₃N₄. Where we compared them, HSE06's gaps of such cells lay from about 1.5 eV under measured ones (SiO₂ and AlN) to about 1 over (Nb₂O₅), so whether a level near an edge is in a real film's gap isn't settled.", "check_against_measurements": "In HSE06, eleven vertical levels in amorphous oxides were 0.9 eV from measured absorption, photoemission and detrapping energies (root mean square), which misses our bar of 0.6, though an absorption also has the attraction that these leave out. The error in a change was 1.2 eV, against 2.1 for predicting none. HSE06's thermodynamic levels in two silicate glasses failed against redox potentials in melts: under 80% of pairs were in order, and changes were worse than predicting none. A melt compensates each charge and these cells don't, and the errors follow the defect's charge, by about 1 eV for each unit.", "definitions": "A level is the Fermi level at which two relaxed charges are equal in energy, whatever barrier lies between them. A vertical level keeps the atoms of its first charge, and has no attraction between electron and hole. Each method's edges are its own highest filled and lowest empty levels of the same cell with nothing added. They can be tail states, and they and the film's own traps can lie on the miscoordinated atoms that a fast quench leaves. U is the level at which a charge gains an electron less that at which it loses one. It is given only at sites where every carrier is on or beside the defect, so its mean needn't be the difference of the mean levels. A carrier counts as spread if under about half of it lies in a sphere of 15 atoms' volume. So small a cell can't hold a shallow, hydrogen-like state. A state with no unpaired electron is spin-restricted. Each method has its own state of each charge, which is the lowest that it found, except that one with a spread carrier has to be 0.7 eV lower to count, and one with a carrier trapped elsewhere 0.5 eV. Charges that weren't tried can be lower, as the film itself can trap further carriers. A bond is any contact within 0.45 Å of the covalent radii's sum that no third atom bridges at over 80°. Formation energies have the Fermi level at the method's own valence edge, and exchange atoms with F₂ molecules. They leave out what the glass itself gained, where undoing the defect shows a gain. An atom's spin or share is that in its Voronoi cell.", "charges_tried": ["0", "−1"], "site": "6 of 6", "place_angstrom": [-0.03, 3.87, 3.2], "the_host_cells_atoms_by_number_of_bonds_in_r2scan": {"O": {"2": 54, "3": 21}, "Ta": {"4": 1, "5": 9, "6": 18, "7": 2}}, "structure_before_relaxing_made_from_the_r2scan_host": {"lattice_angstrom": [[11.771, -0.259, -0.158], [-0.258, 11.714, 0.072], [-0.147, 0.063, 10.835]], "positions_angstrom": {"O1": [6.88, 5.65, 2.78], "O2": [3.8, 0.93, 8.19], "O3": [10.75, 1.14, 3.87], "O4": [6.19, 8.53, 7.12], "O5": [8.62, 11.17, 3.33], "O6": [0.07, 5.25, 7.31], "O7": [11.25, 5.93, 4.68], "O8": [5.7, 2.17, 9.89], "O9": [7.59, 6.25, 7.73], "O10": [4.79, 5.9, 7.98], "O11": [0.36, 3.97, 9.86], "O12": [8.88, 4.71, 0.42], "O13": [8.34, 9.63, 6.53], "O14": [4.68, 4.22, 3.54], "O15": [10.03, 8.7, 3.91], "O16": [6.92, 3.32, 1.42], "O17": [3.72, 3.0, 0.75], "O18": [0.02, 7.33, 10.18], "O19": [7.99, 8.76, 2.0], "O20": [2.47, 4.02, 6.28], "O21": [2.38, 10.32, 9.46], "O22": [5.54, 10.63, 3.24], "O23": [1.29, 1.76, 7.26], "O24": [2.24, 11.01, 6.67], "O25": [1.93, 5.25, 3.95], "O26": [4.18, 1.75, 5.39], "O27": [5.2, 10.63, 8.81], "O28": [0.22, 9.36, 5.98], "O29": [8.71, 3.28, 3.51], "O30": [5.91, 9.42, 0.52], "O31": [2.63, 3.12, 8.89], "O32": [11.24, 0.87, 9.79], "O33": [4.19, 6.58, 5.5], "O34": [7.0, 7.18, 4.82], "O35": [10.67, 11.43, 1.7], "O36": [6.95, 1.12, 4.34], "O37": [3.32, 9.97, 1.47], "O38": [2.08, 2.46, 3.25], "O39": [4.24, 0.28, 0.14], "O40": [1.94, 1.11, 10.06], "O41": [7.75, 3.27, 7.35], "O42": [1.88, 0.48, 1.67], "O43": [-0.07, 3.37, 5.35], "O44": [5.27, 11.01, 6.23], "O45": [9.28, 1.61, 5.73], "O46": [8.77, 1.92, 9.84], "O47": [9.37, 9.86, 0.3], "O48": [9.12, 7.62, 10.1], "O49": [10.74, 8.2, 1.55], "O50": [4.25, 6.86, 3.08], "O51": [7.81, 0.35, 7.66], "O52": [9.7, 5.87, 2.59], "O53": [6.9, 6.97, 10.6], "O54": [10.74, 9.3, 8.57], "O55": [1.86, 6.74, 6.01], "O56": [1.03, 7.52, 3.08], "O57": [8.87, 1.57, 1.63], "O58": [0.51, 10.06, 0.28], "O59": [6.21, 4.84, 5.71], "O60": [0.43, 10.75, 3.52], "O61": [9.99, 5.4, 8.98], "O62": [2.64, 8.86, 4.65], "O63": [4.86, 3.24, 7.58], "O64": [4.79, 1.31, 2.74], "O65": [1.16, 0.84, 4.98], "O66": [9.68, 7.58, 6.49], "O67": [11.65, 2.16, 1.5], "O68": [6.76, 0.35, 0.83], "O69": [10.55, 11.29, 6.5], "O70": [6.91, 4.48, 9.39], "O71": [3.49, 8.67, 7.61], "O72": [2.02, 6.32, 8.67], "O73": [3.15, 11.3, 4.21], "O74": [10.78, 2.15, 7.67], "O75": [7.52, 9.66, 9.23], "Ta76": [7.51, 8.73, 10.9], "Ta77": [8.28, 4.61, 2.24], "Ta78": [7.33, 2.0, 0.21], "Ta79": [5.55, 5.86, 4.2], "Ta80": [9.51, 9.79, 2.37], "Ta81": [8.82, 1.89, 7.7], "Ta82": [6.67, 10.31, 7.66], "Ta83": [0.74, 2.27, 9.05], "Ta84": [7.74, 7.66, 6.42], "Ta85": [3.79, 2.84, 2.63], "Ta86": [1.61, 10.39, 4.97], "Ta87": [8.26, 5.8, 9.72], "Ta88": [5.14, 0.19, 4.53], "Ta89": [2.67, 7.04, 4.08], "Ta90": [10.46, 1.18, 0.57], "Ta91": [0.7, 1.01, 3.05], "Ta92": [11.39, 1.3, 5.82], "Ta93": [3.27, 2.45, 6.86], "Ta94": [0.82, 4.99, 5.5], "Ta95": [3.26, 6.86, 7.36], "Ta96": [0.15, 5.69, 9.08], "Ta97": [8.71, 1.35, 3.82], "Ta98": [3.45, 10.6, 8.03], "Ta99": [10.39, 9.36, 6.75], "Ta100": [3.81, 2.0, 9.96], "Ta101": [5.1, 10.8, 1.44], "Ta102": [10.8, 8.6, 10.43], "Ta103": [10.94, 7.14, 3.25], "Ta104": [6.14, 4.61, 7.6], "Ta105": [2.13, 10.98, 0.42], "F106": [-0.03, 3.87, 3.2]}}, "gap_in_hse06_ev": 4.88, "gap_in_r2scan_ev": 3.79, "levels": [{"charges": "0/−1", "above_valence_edge_in_hse06_ev": 1.31, "below_conduction_edge_in_hse06_ev": 3.57, "above_valence_edge_in_r2scan_ev": 0.15, "notes_on_hse06": ["Here a carrier lies mainly on the film's atoms beyond the defect's first neighbours at charge 0, in a trap that the film has anyway or that the defect made."]}], "states_in_hse06": [{"charge": "0", "unpaired_electrons": 1, "carriers": "some trapped elsewhere in the film", "lowest_of_the_charges_tried_at_fermi_levels": "below 1.31 eV", "formation_energy_in_hse06_ev": -0.79, "formation_energy_in_r2scan_ev": -0.67, "bonds_of_the_added_F": "Ta at 1.88 Å", "atoms_with_most_spin": [{"atom": "O73", "spin": 0.86, "from_the_added_atom_angstrom": 5.0, "bonds": "Ta at 2.08, Ta at 2.10 Å"}], "other_minima": [{"uncorrected_energy_over_this_in_hse06_ev": 0.5, "unpaired_electrons": 1, "carriers": "on or beside the defect"}], "unpaired_electrons_tried_in_either_method": [1], "starts": {"HSE06": 2, "r²SCAN": 25}, "largest_force_ev_per_angstrom": 0.029, "relaxed_positions_of_atoms_that_moved_over_0.15_angstrom": {"O3": [10.74, 1.05, 4.01], "O5": [8.76, 11.1, 3.25], "O6": [-0.02, 5.41, 7.1], "O7": [11.28, 5.81, 4.48], "O11": [0.48, 4.1, 9.52], "O19": [8.38, 8.86, 1.92], "O22": [5.36, 10.62, 3.38], "O26": [4.15, 1.61, 5.57], "O29": [8.81, 3.21, 3.35], "O30": [5.98, 9.36, 0.72], "O32": [11.21, 0.22, 9.3], "O33": [4.2, 6.72, 5.44], "O35": [10.88, 11.75, 1.7], "O36": [7.12, 1.02, 4.37], "O38": [2.25, 2.49, 3.33], "O40": [1.89, 1.09, 10.25], "O42": [1.94, 0.38, 1.91], "O46": [8.64, 1.58, 9.73], "O47": [9.57, 10.26, 0.34], "O48": [9.18, 7.8, 10.14], "O51": [7.7, 0.38, 7.5], "O53": [6.98, 7.13, 10.6], "O57": [8.94, 1.4, 1.5], "O60": [0.08, 10.72, 3.59], "O61": [9.97, 5.58, 8.96], "O62": [2.52, 9.03, 4.47], "O64": [4.89, 1.44, 2.94], "O67": [11.4, 2.08, -0.1], "O68": [6.67, 0.3, 1.0], "O70": [6.85, 4.63, 9.36], "O72": [1.97, 6.41, 8.51], "O75": [7.58, 9.94, 9.38], "Ta76": [7.64, 8.86, 11.0], "Ta78": [7.36, 1.85, 0.29], "Ta80": [10.0, 9.98, 2.39], "Ta81": [8.73, 1.89, 7.54], "Ta83": [0.6, 2.16, 9.27], "Ta86": [1.4, 10.41, 5.02], "Ta88": [5.33, 0.31, 4.65], "Ta90": [10.31, 0.6, -0.05], "Ta91": [0.72, 1.2, 3.09], "Ta93": [3.17, 2.46, 6.98], "Ta96": [0.12, 5.75, 8.89], "Ta97": [8.85, 1.29, 3.61], "Ta101": [5.06, 10.69, 1.55], "Ta102": [10.96, 8.53, 10.37], "F106": [-0.02, 2.81, 2.47]}}, {"charge": "−1", "unpaired_electrons": 0, "lowest_of_the_charges_tried_at_fermi_levels": "above 1.31 eV", "formation_energy_in_hse06_ev": 0.52, "formation_energy_in_r2scan_ev": -0.52, "correction_included_in_hse06_ev": 0.01, "bonds_of_the_added_F": "Ta at 1.88 Å", "unpaired_electrons_tried_in_either_method": [0], "starts": {"HSE06": 2, "r²SCAN": 12}, "largest_force_ev_per_angstrom": 0.012, "relaxed_positions_of_atoms_that_moved_over_0.15_angstrom": {"O3": [10.73, 1.02, 4.01], "O5": [8.79, 11.08, 3.25], "O6": [-0.04, 5.43, 7.11], "O7": [11.3, 5.84, 4.49], "O11": [0.48, 4.09, 9.52], "O15": [10.17, 8.6, 3.83], "O18": [0.18, 7.31, 10.18], "O19": [8.39, 8.86, 1.9], "O26": [4.18, 1.68, 5.6], "O29": [8.79, 3.18, 3.34], "O30": [6.0, 9.33, 0.67], "O31": [2.62, 3.0, 8.97], "O32": [11.21, 0.22, 9.31], "O35": [10.89, 11.74, 1.7], "O36": [7.08, 0.96, 4.31], "O38": [2.24, 2.48, 3.37], "O40": [1.88, 1.09, 10.25], "O42": [1.94, 0.41, 1.89], "O46": [8.63, 1.57, 9.7], "O47": [9.58, 10.25, 0.32], "O48": [9.2, 7.8, 10.12], "O49": [10.86, 8.23, 1.45], "O51": [7.66, 0.38, 7.47], "O52": [9.73, 5.83, 2.44], "O53": [7.0, 7.13, 10.6], "O54": [10.88, 9.2, 8.51], "O56": [1.08, 7.39, 2.9], "O57": [8.93, 1.38, 1.46], "O60": [0.15, 10.72, 3.56], "O61": [9.98, 5.58, 8.96], "O62": [2.47, 8.89, 4.5], "O64": [4.88, 1.42, 2.93], "O67": [11.39, 2.09, -0.1], "O68": [6.68, 0.28, 0.94], "O70": [6.86, 4.63, 9.37], "O72": [1.98, 6.39, 8.52], "O75": [7.59, 9.93, 9.35], "Ta76": [7.66, 8.87, 10.98], "Ta78": [7.36, 1.84, 0.27], "Ta80": [10.02, 9.97, 2.38], "Ta81": [8.72, 1.88, 7.53], "Ta83": [0.58, 2.15, 9.26], "Ta90": [10.3, 0.61, -0.03], "Ta91": [0.71, 1.19, 3.11], "Ta93": [3.18, 2.46, 7.0], "Ta96": [0.13, 5.76, 8.9], "Ta97": [8.78, 1.26, 3.66], "Ta101": [5.09, 10.67, 1.52], "Ta102": [10.97, 8.55, 10.35], "Ta103": [10.98, 7.07, 3.1], "F106": [-0.03, 2.8, 2.47]}}]}